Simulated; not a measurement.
{"formula": "Bi2Te3", "space_group": "R-3m", "property": "sound speeds, the Debye temperature, and rough estimates of the thermal conductivity", "method": {"name": "Christoffel's equation for sound, starting from the crystal as relaxed in r²SCAN", "program": "VASP 6.6.1", "run_in": "r²SCAN", "by_quantity": ["Debye temperature, longitudinal speed of sound, transverse speed of sound: r²SCAN, from the elastic constants"], "in_general": "The elastic constants, from strained cells in the ground state's own method, give the speeds and the Debye temperature. Cahill's model gives the conductivity of a glass, and Slack's formula a rough one for the crystal, with no scattering calculated and the anharmonicity guessed from Poisson's ratio. In our test on 51 measured crystals, with r²SCAN's elastic constants, Slack's was typically off by a factor of 2.6, either way. The ground state's own program gives the stresses. Our own scripts fit the elastic constants to them, and apply the published formulas.", "caveats": ["r²SCAN has no long-range dispersion forces, so any speed that rests on contacts between neutral layers, chains or molecules is unsure."]}, "notes": ["r²SCAN has no long-range dispersion forces, so any speed that rests on contacts between neutral layers, chains or molecules is unsure."], "values": {"longitudinal_sound_speed_of_a_polycrystal_in_km/s": 2.14, "shear_sound_speed_of_a_polycrystal_in_km/s": 1.26, "Debye_mean_of_the_sound_speeds_in_km/s": 1.28, "highest_sound_speed_in_any_direction_in_km/s": 2.91, "lowest_sound_speed_in_any_direction_in_km/s": 0.93, "acoustic_impedance_of_a_polycrystal_in_MRayl": 15.4, "Debye_temperature_from_the_elastic_constants_in_K": 115, "least_lattice_thermal_conductivity_at_300_K_by_Cahill's_model_in_W/(m_K)": 0.23, "lattice_thermal_conductivity_at_300_K_by_Slack's_formula_in_W/(m_K)": 1.5}, "structure": {"cell": {"a": 4.415, "c": 32.854}, "sites": [["Bi", "6c", 0, 0, 0.3959], ["Te", "3a", 0, 0, 0], ["Te", "6c", 0, 0, 0.2188]], "relaxed_in": "r²SCAN", "starting_structure": "a measured one from the Crystallography Open Database"}, "notes_on_the_results": {"notes": ["Sound, from the elastic constants by VASP's r²SCAN: in a polycrystal 2.14 km/s lengthwise and 1.26 in shear, from a bulk modulus of 17.6 GPa, a shear modulus of 11.5 GPa and a density of 7.19 g/cm³. Its acoustic impedance is 15.4 MRayl.", "The three waves' speeds in km/s are 2.89, 1.77 and 0.93 along a; 1.39, 0.99 and 0.99 along c. Over all directions they range from 0.93 to 2.91.", "Debye temperature: 115 K, from a mean speed of 1.28 km/s, which is over the single crystal's directions and weights the slowest waves most.", "Cahill's model gives 0.23 W/(m K) at 300 K for the conductivity that its lattice would have as a glass, which is roughly the least that it could have.", "Slack's formula gives 1.5 W/(m K) at 300 K, for 5 atoms in the primitive cell and a Grüneisen parameter of 1.42, which is only guessed from Poisson's ratio, 0.23. No scattering of phonons was calculated."]}, "run_times": {"this_calculation": ["The learned potential PET-OMat, finite-difference Hessian to precondition DFT's relaxation, 5 runs (5 atoms): 8 to 10 s each on 4 vCPUs (AMD EPYC), summing to 46 s.", "VASP, r²SCAN relaxation in a fixed cell for the elastic constants, 5 runs (5 atoms, 392 k-points): from 2.3 min (3 steps) to 7.5 min (5 steps) on 16 vCPUs (AMD EPYC), summing to 22 min.", "VASP, r²SCAN single point for the elastic constants (5 atoms, 392 k-points): 98 s on 4 vCPUs (AMD EPYC).", "Together these used 6.0 vCPU-hours."]}}